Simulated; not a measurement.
{"formula": "Cs2TcBr5Cl", "space_group": "I4mm", "property": "band gap", "method": {"name": "HSE06, without phonons or spin–orbit coupling", "program": "dft", "known_error": "In our one test on a magnet of a 4d or 5d metal HSE06's gap was about 2 eV wider than the measured one, and in 44 magnetic insulators of 3d metals it missed by 0.7 eV on average."}, "notes": ["Whether the gap is direct is judged in the zone of the magnetic cell, which is twice as large as the crystal's primitive cell and folds its bands.", "Excitations within a partly filled d shell can absorb light far below this gap.", "The remaining notes are on the crystal's structure and ground state.", "r²SCAN+rVV10 can choose the wrong magnetic order, or give one to a crystal that really has none."], "structure": {"cell": {"a": 7.454, "c": 10.611}, "sites": [["Cs", "4b", 0, 0.5, 0], ["Tc", "2a", 0, 0, 0.2489], ["Br", "2a", 0, 0, 0.4866], ["Br", "8c", 0.2396, 0.2396, 0.2497], ["Cl", "2a", 0, 0, 0.0254]], "relaxed_in": "r²SCAN+rVV10", "starting_structure": "a calculated one from the Alexandria database"}, "values": {"band_gap_eV": 2.78, "gap_type": "direct", "least_direct_gap_eV": 2.78}, "ground_state": {"method": "r²SCAN+rVV10", "program": "dft", "energy_above_hull_meV_per_atom": 2, "band_gap_eV": 1.95, "magnetic_order": "antiferromagnetic"}, "run_times": {"this_property": ["HSE06 single point with band energies (18 atoms, 16 k-points, bands at 4 k-points, spin-polarised): 73 s on 16 vCPUs (Intel Xeon)."]}}